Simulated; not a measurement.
{"formula": "Y6Pt2Te3S", "space_group": "C2/m", "property": "plasma frequency and Fermi velocity", "method": {"name": "r²SCAN+rVV10", "program": "The DFT code and BoltzTraP2 26.3.1", "known_error": "In our tests on 28 metals, its plasma frequencies missed the measured ones by 13% in the median and were mostly too high, most of all in the magnets Fe and FeSn, at 1.7 and 2.6 times the measured."}, "notes": ["BoltzTraP2 interpolated the bands from 1459 irreducible k-points. The sums over the Fermi surface are at 300 K, without spin–orbit coupling. The plasma frequency is Drude's, unscreened. All electrons are taken to have one mean free path λ, which isn't calculated. Correlations that make electrons heavier are left out."], "structure": {"cell": {"a": 7.138, "b": 12.385, "c": 7.559, "beta": 108.23}, "sites": [["Y", "4i", 0.2304, 0, 0.2137], ["Y", "8j", 0.242, 0.3297, 0.2136], ["Pt", "4g", 0, 0.1673, 0], ["Te", "2c", 0, 0, 0.5], ["Te", "4h", 0, 0.3368, 0.5], ["S", "2b", 0, 0.5, 0]], "relaxed_in": "r²SCAN+rVV10", "starting_structure": "a calculated one from the Alexandria database"}, "values": {"plasma_frequency_eV": 1.91, "rms_fermi_velocity_1e5_m_per_s": 2.73, "resistivity_times_mean_free_path_1e-16_ohm_m2": 40.6, "lowest_plasma_frequency_eV": 1.67, "highest_plasma_frequency_eV": 2.25, "resistivity_times_mean_free_path_along_best_axis_1e-16_ohm_m2": 33.2, "resistivity_times_mean_free_path_along_worst_axis_1e-16_ohm_m2": 47.0}, "ground_state": {"method": "r²SCAN+rVV10", "program": "dft", "energy_above_hull_meV_per_atom": 40, "magnetic_order": "none"}, "notes_on_the_results": {"notes": ["The plasma frequency is 2.25 eV at 20° from the normal to the ab plane, 1.76 at 20° from a and 1.67 along b, with a root mean square of 1.91. On their own k-mesh, these sums have 0.50 states per eV and atom at the Fermi level.", "The resistivity times λ is 33.2 × 10⁻¹⁶ Ω m² along [101], 44.6 along b and 47.0 at 4° from [10−1], with a harmonic mean of 40.6."]}, "run_times": {"this_property": ["r²SCAN+rVV10 single point with band energies, 8 runs (12 atoms, 160 k-points): from 13 s (bands at 77 k-points) to 40 s (bands at 730 k-points) on 16 vCPUs (AMD EPYC), summing to 3.7 min.", "BoltzTraP2, band interpolation and Boltzmann transport, 4 runs (12 atoms, 6 bands): from 2 s (77 irreducible k-points) to 9 s (1,459 irreducible k-points) on 4 vCPUs (Intel Xeon), summing to 16 s.", "Together these used 60 vCPU-minutes."]}}